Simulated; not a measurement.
{"formula": "YPt5Ga2", "space_group": "Immm", "property": "relaxed structure and formation energy", "method": {"name": "r²SCAN", "program": "our DFT code", "known_error": "On alloys and other crystals with few anions or none in our tests, it missed measured formation enthalpies by 0.05 eV per atom and volumes by 1.5% on average. Its competing phases and elements may have used any of our builds. Put on one zero, their energies agreed within 0.13 meV per atom in nine of ten, but about one magnetic run in fifty ended in another state."}, "notes": ["A learned potential took the relaxation's first steps, and DFT finished it. No distortion of lower symmetry was looked for, except any that an order of spins or orbitals brings, so the crystal may be unstable against one.", "The values with spin–orbit coupling rest on a further run, with no atom moved. All the others leave it out. In our tests on six compounds, our DFT code and VASP differed by 0.01 eV per atom on average in the coupling's effect on the formation energy.", "The hull is built from a list of measured and predicted phases of these elements, in the same method. Most of those were relaxed by a learned potential and then loosely by DFT, which in a few left the potential's cell as it was.", "In our tests the cohesive energies of 22 transition metals missed by 0.4 eV per atom on average, and a compound carries its elements' errors in proportion.", "The states at the Fermi level are averaged over about 0.1 eV.", "A label such as Pt1 counts that element's sites, in the structure's order.", "The formation energy is relative to hcp Y (ferromagnetic in r²SCAN, unlike the real metal; the moments lower that metal by about 40 meV per Y atom), fcc Pt and α-Ga.", "Our list of phases has no other structure of this formula, so none was compared."], "structure": {"cell": {"a": 3.837, "b": 7.144, "c": 9.985}, "sites": [["Y", "2a", 0, 0, 0], ["Pt", "2d", 0.5, 0, 0.5], ["Pt", "8l", 0, 0.2015, 0.3602], ["Ga", "4j", 0.5, 0, 0.2522]], "relaxed_in": "r²SCAN", "before_relaxation": {"source": "a calculated one from the Alexandria database", "space_group": "Immm", "cell": {"a": 3.847, "b": 7.22, "c": 10.102}, "sites": [["Y", "2a", 0, 0, 0], ["Pt", "2d", 0.5, 0, 0.5], ["Pt", "8l", 0, 0.2022, 0.3607], ["Ga", "4j", 0.5, 0, 0.2519]]}}, "values": {"formation_energy_eV_per_atom": -0.822, "energy_above_hull_meV_per_atom": 84, "cohesive_energy_eV_per_atom": 5.6, "band_gap_eV": 0.0, "states_at_fermi_level_per_eV_per_atom": 0.38, "unenhanced_sommerfeld_coefficient_mJ_per_K2_per_mol_of_atoms": 0.89, "density_g_per_cm3": 14.61, "volume_Å3_per_atom": 17.11, "magnetic_order": "none", "formation_energy_with_spin_orbit_eV_per_atom": -0.789, "band_gap_with_spin_orbit_eV": 0.0, "states_at_fermi_level_with_spin_orbit_per_eV_per_atom": 0.39, "dimensions_of_bonding": 3, "is_polar": false, "nearest_neighbours_Å": {"Pt–Ga": 2.41, "Y–Ga": 3.17}, "neighbours": {"Y": "4 Ga at 3.17 Å and 10 Pt (8 at 3.19 and 2 at 3.57 Å)", "Pt1": "2 Ga at 2.47 Å (180° apart), 8 Pt at 2.77 Å and 2 Y at 3.57 Å", "Pt2": "3 Ga (1 at 2.41 and 2 at 2.63 Å), 6 Pt at 2.77 to 3.00 Å and 2 Y at 3.19 Å", "Ga": "7 Pt (2 at 2.41, 1 at 2.47 and 4 at 2.63 Å) and 2 Y at 3.17 Å"}, "shortest_distances_of_other_pairs_Å": {"Y–Y": 3.84, "Ga–Ga": 3.84}, "lowest_mixture_of_other_formulas": [{"formula": "Y2Pt9Ga3", "space_group": "C2/c", "share_of_atoms": 0.875, "formation_energy_eV_per_atom": -0.935, "structure_is_by_analogy": true}, {"formula": "PtGa", "space_group": "P6_3/mmc", "share_of_atoms": 0.125, "formation_energy_eV_per_atom": -0.708, "structure_is_from": "Alexandria"}], "energy_above_that_mixture_meV_per_atom": 84}, "notes_on_the_results": {"notes": ["No lower state came from starting with parallel spins."]}, "run_times": {"relaxation_and_ground_state": ["The learned potential PET-MAD, first guess at the structure, which DFT may not use (8 atoms): 10 s on 4 vCPUs (Intel Xeon).", "Our DFT code, r²SCAN single point, 5 runs (8 atoms): from 13 s (72 k-points, spin-polarised) to 36 s (675 k-points) on 4 vCPUs (Intel Xeon), summing to 2.0 min.", "Our DFT code, r²SCAN relaxation (8 atoms, 288 k-points, 5 steps): 12 s on 16 vCPUs (Intel Xeon).", "Our DFT code, r²SCAN single point with band energies (8 atoms, 320 k-points, bands at 286 k-points): 17 s on 16 vCPUs (Intel Xeon).", "Our DFT code, r²SCAN single point with density of states (8 atoms, 135 k-points, 1,080-point k-mesh for the density of states): 27 s on 4 vCPUs (Intel Xeon).", "Our DFT code, r²SCAN+SOC single point with density of states (8 atoms, 135 k-points, 1,080-point k-mesh for the density of states): 33 s on 16 vCPUs (Intel Xeon).", "Together these used 27 vCPU-minutes."]}}